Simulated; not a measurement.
{"formula": "Hf3Zr3CoGa2", "space_group": "P-62m", "property": "electric field gradients and quadrupole couplings", "method": {"name": "r²SCAN", "program": "dft", "known_error": "In our tests on 74 crystals, none a known magnet or with a U, 83 quadrupole couplings lay typically 10% from the measured ones, but small ones can be far off, and in four salts with nearly degenerate d orbitals Fe's Mössbauer splittings were mostly 1.6 to 3 times too large."}, "notes": ["The gradients are for atoms at rest. Vzz is the tensor's principal value of largest size. A coupling is the size of eQVzz/h, for the isotope's tabulated quadrupole moment Q (Stone, IAEA, INDC(NDS)-0833, 2021).", "Spin–orbit coupling is left out, which can move the gradients at and beside Hf. In our tests it moved some heavy elements' by next to nothing, and Bi's in Bi₂Se₃ by over half.", "The gradients are those of the magnetic state, whose order, uneven filling of the orbitals or slight distortion can give a site a gradient or an asymmetry that the structure's symmetry forbids. Where it makes a site's atoms differ, the largest is given. An NQR line leaves out the hyperfine field of that order, which would split it.", "The remaining notes are on the crystal's structure and ground state.", "r²SCAN puts the magnetic metals Cr, Fe and Co too low in energy beside many of their compounds, so one that has been made can seem unstable, most of all where that element is among its competing phases."], "caution": "Some of these results are doubtful; see the notes after them.", "structure": {"cell": {"a": 7.762, "c": 3.366}, "sites": [["Hf", "3f", 0.2456, 0, 0], ["Zr", "3g", 0.5963, 0, 0.5], ["Co", "1b", 0, 0, 0.5], ["Ga", "2c", "1/3", "2/3", 0]], "relaxed_in": "r²SCAN", "starting_structure": "a calculated one from the Open Quantum Materials Database"}, "values": {"sites": {"Hf": {"Vzz_1e21_V_per_m2": 2.3, "asymmetry": 0.98, "isotope": "177Hf", "quadrupole_coupling_size_MHz": 188, "highest_NQR_line_MHz": 36.0}, "Zr": {"Vzz_1e21_V_per_m2": -8.1, "asymmetry": 0.32, "isotope": "91Zr", "quadrupole_coupling_size_MHz": 34.5, "highest_NQR_line_MHz": 10.1}, "Co": {"Vzz_1e21_V_per_m2": 9.48, "asymmetry": 0.0, "isotope": "59Co", "quadrupole_coupling_size_MHz": 96.3, "highest_NQR_line_MHz": 20.6}, "Ga": {"Vzz_1e21_V_per_m2": 9.03, "asymmetry": 0.0, "Vzz_axis": "along c", "isotope": "69Ga", "quadrupole_coupling_size_MHz": 37.3, "highest_NQR_line_MHz": 18.7}}}, "ground_state": {"method": "r²SCAN", "program": "dft", "energy_above_hull_meV_per_atom": 13, "magnetic_order": "ferromagnetic", "kind_of_order_is_decided_in_this_method": false}, "notes_on_the_results": {"notes": ["By Löwdin's projections, Ga's p orbital along the axis of Vzz holds 0.73 electrons, and the two across it 0.96 each on average. These counts move charge from anions to cations, so they compare only between sites with like neighbours, and to about 0.03 electron. In our tests such counts followed large changes of a gradient, but not always those of about 10%.", "At Hf, Zr and Co, a coarser mesh of k-points may change the gradient by up to a quarter, or by 0.04 × 10²¹ V/m² where it is small.", "Where the asymmetry is near 1, Vzz's sign and axis say little.", "The remaining notes are on the crystal's structure and ground state.", "The magnetic order is undecided, since the lowest states are too close to rank with confidence. DFT often gives a metal weak moments that the real one lacks, so this one's may not be real."]}, "run_times": {"this_property": ["r²SCAN single point with electric field gradients, 2 runs (9 atoms, spin-polarised): 71 s (1,216 k-points) and 2.9 min (2,904 k-points) on 16 vCPUs (AMD EPYC).", "r²SCAN single point (9 atoms, 735 k-points, spin-polarised): 3.3 min on 4 vCPUs (AMD EPYC).", "Together these used 78 vCPU-minutes."]}}